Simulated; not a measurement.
{"formula": "YNiCu2Ga4", "space_group": "R-3m", "property": "orbital make-up of the electronic states", "method": {"name": "r²SCAN, with Löwdin's projections of the states", "program": "our DFT code", "known_error": "In our tests on 61 crystals, our DFT code and VASP agreed within 0.05 eV on a centre and 1 point on a share nine times in ten, but another choice of orbitals often changes a share by 10 to 60% of itself, and typically moves a centre by 0.1 eV, or by 0.3 for an early metal's d and 0.7 for a metal's p."}, "notes": ["Our DFT code projects the states on free atoms' orbitals, made orthogonal by Löwdin's method, and our own script averages over energy, so counts and shares are approximate.", "A shell's centre is the mean energy of the middle 80% of its filled states, over all its element's atoms, and its marks are the means around their 10% and 90% points. Its count includes its share of the bonds, so a formally empty shell has one too.", "Energies are from the Fermi level, and states are counted down to −12 eV, or −17 for Y 4d, Ga 4s and Ga 4p. A shell may have gaps between its marks, so its centre is a mean and needn't be a level. Weight in a distant band can pull a mark far out, and the centre too.", "Densities of states are of both spins, and are converged to about 5%, except beside narrow peaks and in dips. Those at the Fermi level are averaged over about 0.1 eV, so beside a steep edge they take in its tail.", "The rest of the states lies in shells that aren't named, such as most elements' outer s, or in no orbital, as between the atoms. Most metals' empty p shells aren't projected on, so their neighbours' counts and shares take in part of that weight.", "The d shell of Y is wide enough to take in part of the neighbours' states, so its weight in the filled states and at the Fermi level can be too high."], "values": {"filled_shells": {"Y 4d": {"electrons_per_atom": 2.1, "centre_eV": -2.21, "lower_mark_eV": -6.5, "upper_mark_eV": -0.3}, "Ni 3d": {"electrons_per_atom": 8.9, "centre_eV": -2.04, "lower_mark_eV": -3.7, "upper_mark_eV": -0.9}, "Cu 3d": {"electrons_per_atom": 9.7, "centre_eV": -3.73, "lower_mark_eV": -4.7, "upper_mark_eV": -2.6}, "Ga 4s": {"electrons_per_atom": 1.1, "centre_eV": -6.99, "lower_mark_eV": -10.2, "upper_mark_eV": -2.3}, "Ga 4p": {"electrons_per_atom": 2.4, "centre_eV": -3.76, "lower_mark_eV": -8.5, "upper_mark_eV": -0.7}}, "states_at_the_fermi_level_per_eV_per_atom": 0.37, "mean_states_per_eV_per_atom_in_ranges_from_the_fermi_level": {"−1.5 to 0 eV": 0.48, "−0.3 to 0 eV": 0.4, "0 to 0.3 eV": 0.34, "0 to 1.5 eV": 0.24}, "shares_at_the_fermi_level_percent": {"Ga 4p": 44, "Y 4d": 23, "Ni 3d": 17, "Cu 3d": 7, "Ga 4s": 5, "the rest": 6}, "states_at_the_fermi_level_per_eV_per_atom_of_its_element": {"Y 4d": 0.66, "Ni 3d": 0.49, "Cu 3d": 0.1, "Ga 4s": 0.034, "Ga 4p": 0.32}}, "structure": {"cell": {"a": 4.087, "c": 25.863}, "sites": [["Y", "3a", 0, 0, 0], ["Ni", "3b", 0, 0, 0.5], ["Cu", "6c", 0, 0, 0.2353], ["Ga", "6c", 0, 0, 0.1316], ["Ga", "6c", 0, 0, 0.4034]], "relaxed_in": "r²SCAN", "starting_structure": "a calculated one from the Alexandria database"}, "ground_state": {"method": "r²SCAN", "program": "our DFT code", "energy_above_hull_meV_per_atom": 105, "magnetic_order": "none"}, "notes_on_the_results": {"notes": ["Within 1.5 eV of the Fermi level the density of states, per eV and atom and averaged over about 0.1 eV, is highest (0.70) at −1.15 eV. Within 1.5 eV of the Fermi level it is lowest (0.17) at +1.00 eV."]}, "run_times": {"this_property": ["Our DFT code, r²SCAN single point with density of states (8 atoms, 10×10×10 k-mesh, 19×19×19 k-mesh for the density of states): 34 s on 16 vCPUs (Intel Xeon)."]}}